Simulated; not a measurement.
{"formula": "Gd3PdAl3Ge2", "space_group": "P-62m", "property": "electric field gradients and quadrupole couplings", "method": {"name": "r²SCAN", "program": "our DFT code", "known_error": "In our tests on 74 crystals, none a known magnet or with a U, 83 quadrupole couplings lay typically 10% from the measured ones, but small ones can be far off, and in four salts with nearly degenerate d orbitals Fe's Mössbauer splittings were mostly 1.6 to 3 times too large."}, "notes": ["The gradients are for atoms at rest. Vzz is the tensor's principal value of largest size. A coupling is the size of eQVzz/h, for the isotope's tabulated quadrupole moment Q (Stone, IAEA, INDC(NDS)-0833, 2021).", "Spin–orbit coupling is left out, which can move the gradients at and beside Gd. In our tests it moved some heavy elements' by next to nothing, and Bi's in Bi₂Se₃ by over half.", "The gradient at Pd is what is left of large parts that cancel. In our repeats of gradients over 0.3 × 10²¹ V/m² that passed our other checks, our DFT code's and VASP's sizes differed by over a quarter at 3 of 36 sites of Pd and 12 of 55 of Pt.", "The gradient at Gd is less sure than the known error says: in our tests on three metals, Gd's was 0.4 to 1.6 times the measured one.", "The remaining notes are on the crystal's structure and ground state.", "r²SCAN can choose the wrong magnetic order in a metal."], "caution": "Some of these results are doubtful; see the notes after them.", "values": {"sites": {"Gd": {"Vzz_1e21_V_per_m2": -2.81, "asymmetry": 0.02, "isotope": "155Gd", "quadrupole_coupling_size_MHz": 86.4, "highest_NQR_line_MHz": 43.2}, "Pd": {"Vzz_1e21_V_per_m2": 0.16, "asymmetry": 0.67, "isotope": "105Pd", "quadrupole_coupling_size_MHz": 2.57, "highest_NQR_line_MHz": 0.718}, "Al": {"Vzz_1e21_V_per_m2": -1.92, "asymmetry": 0.04, "Vzz_axis": "along c", "isotope": "27Al", "quadrupole_coupling_size_MHz": 6.82, "highest_NQR_line_MHz": 2.05}, "Ge": {"Vzz_1e21_V_per_m2": -11.5, "asymmetry": 0.02, "isotope": "73Ge", "quadrupole_coupling_size_MHz": 54.3, "highest_NQR_line_MHz": 9.05}}}, "structure": {"cell": {"a": 7.014, "c": 4.282}, "sites": [["Gd", "3f", 0.4147, 0, 0], ["Pd", "1a", 0, 0, 0], ["Al", "3g", 0.7694, 0, 0.5], ["Ge", "2d", "1/3", "2/3", 0.5]], "relaxed_in": "r²SCAN", "starting_structure": "a calculated one from the Open Quantum Materials Database"}, "ground_state": {"method": "r²SCAN", "program": "our DFT code", "energy_above_hull_meV_per_atom": 0, "magnetic_order": "antiferromagnetic", "kind_of_order_is_decided_in_this_method": false}, "notes_on_the_results": {"notes": ["By Löwdin's projections, Al's p orbital along the axis of Vzz holds 0.88 electrons, and the two across it 0.68 each on average. These counts move charge from anions to cations, so they compare only between sites with like neighbours, and to about 0.03 electron. In our tests an imbalance of under 0.2 electron followed the gradient poorly.", "At Gd, Pd and Ge, a coarser mesh of k-points may change the gradient by up to a quarter, or by 0.04 × 10²¹ V/m² where it is small.", "The gradients are those of the magnetic state, whose order, uneven filling of the orbitals or slight distortion can give a site a gradient or an asymmetry that the structure's symmetry forbids. Where it makes a site's atoms differ, the largest is given. Vzz runs from −1.92 to −1.80 at Al, from −2.81 to −2.65 at Gd and from −11.5 to −11.0 at Ge. An NQR line leaves out the hyperfine field of that order, which would split it.", "The remaining notes are on the crystal's structure and ground state.", "The magnetic order is undecided, since the lowest states are too close to rank with confidence.", "In its magnetic order, a distortion strains the crystal by up to 0.2% and shifts atoms by up to 0.01 Å, which is averaged out in the structure that is given."]}, "run_times": {"this_property": ["Our DFT code, r²SCAN single point with electric field gradients, 2 runs (18 atoms, spin-polarised): 2.5 min (240 k-points) and 5.8 min (504 k-points) on 16 vCPUs (Intel Xeon).", "Our DFT code, r²SCAN single point (18 atoms, 288 k-points, spin-polarised): 4.7 min on 16 vCPUs (Intel Xeon).", "Together these used 3.5 vCPU-hours."]}}